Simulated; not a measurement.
{"formula": "CsAuI6", "space_group": "P-1", "property": "spin–orbit splittings at the band edges", "method": {"name": "r²SCAN with spin–orbit coupling", "program": "dft", "known_error": "In our tests on 11 semiconductors with no atom heavier than tellurium, r²SCAN's split-off energies were typically 5% under the measured ones (in Carrier and Wei, arXiv:cond-mat/0403409), while its gaps are usually too narrow, and its spin splittings have had only one test against measurement (Sakano et al., arXiv:1205.3005)."}, "notes": ["The bands, and so the gap, were made self-consistent with spin–orbit coupling, with no atom moved.", "The crystal has an inversion, which with time reversal keeps every level twofold, so no band's spins are split.", "Coordinates of k are in the reciprocal axes of the conventional cell."], "caution": "The crystal's structure or ground state is in some doubt; see the notes after the results.", "structure": {"cell": {"a": 6.398, "b": 7.559, "c": 7.422, "alpha": 98.36, "beta": 101.38, "gamma": 104.61}, "sites": [["Cs", "1a", 0, 0, 0], ["Au", "1f", 0.5, 0, 0.5], ["I", "2i", 0.212, 0.5675, 0.1242], ["I", "2i", 0.2747, 0.2339, 0.5982], ["I", "2i", 0.3698, 0.7921, 0.7393]], "relaxed_in": "r²SCAN+rVV10", "starting_structure": "a guess, made by putting other elements into another crystal's structure, and relaxing or resizing it with learned potentials"}, "values": {"r²SCAN_gap_without_the_coupling_eV": 0.84, "r²SCAN_gap_with_the_coupling_eV": 0.77, "valence_top_at": "zone-boundary point k = (0.5, 0, −0.5)", "conduction_bottom_at": "near k = (−0.12, 0.46, 0.35)", "valence_spin_splitting_meV": 0, "valence_spin_splitting_coefficient_α_eV_Å": 0, "conduction_spin_splitting_meV": 0, "conduction_spin_splitting_coefficient_α_eV_Å": 0}, "ground_state": {"method": "r²SCAN+rVV10", "program": "dft", "energy_above_hull_meV_per_atom": 11, "magnetic_order": "none"}, "notes_on_the_results": {"notes": ["Without the coupling, neither edge is a threefold level that lies clear of the other bands, so no split-off energy is given.", "The remaining notes are on the crystal's structure and ground state.", "The crystal's relaxation moved far from the starting structure.", "In our tests on compounds of Rh, Ir, Pd, Pt or Au with oxygen or a halogen, so narrow a gap in r²SCAN+rVV10 was typically 45 to 65% narrower than HSE06's, which may itself be too wide."]}, "run_times": {"this_property": ["r²SCAN single point (8 atoms, 36 k-points): 13 s on 4 vCPUs (Intel Xeon).", "r²SCAN single point (8 atoms, 120 k-points): 12 s on 16 vCPUs (Intel Xeon).", "r²SCAN single point with band energies, 3 runs (8 atoms, 80 k-points): from 6 s (bands at 30 k-points) to 9 s (bands at 216 k-points) on 16 vCPUs (AMD EPYC), summing to 22 s.", "r²SCAN+SOC single point with band energies (8 atoms, 48 k-points, with a search for the band edges over many further k-points): 11 s on 16 vCPUs (AMD EPYC).", "Together these used 13 vCPU-minutes."]}}